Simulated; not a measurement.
{"formula": "VRhGa", "space_group": "P6_3/mmc", "property": "magnetic ground state among collinear orders", "method": {"name": "r²SCAN", "program": "dft", "known_error": "On metals of V to Ni other than oxides and halides in our tests, it told rightly whether a magnet has a net moment or is an antiferromagnet in 82 of 96, made strong magnets' net moments 14% too large on average, and gave moments to 13 of 22 that have no magnetic order. Its competing phases and elements may have used any of our builds. Put on one zero, their energies agreed within 0.13 meV per atom in nine of ten, but about one magnetic run in fifty ended in another state."}, "notes": ["The moments are spins alone, and a site's is that within a sphere whose radius is about 0.4 of its atom's shortest bond.", "Plain r²SCAN's moments in the antiferromagnetic metals that we tested were about right where the measured ones are large, but 1 to 2 μB too high where those are about 2 μB or less. Plain r²SCAN also gives moments, small or large, to many metals that have no magnetic order."], "caution": "Some of these results are doubtful; see the notes after them.", "values": {"magnetic_order": "antiferromagnetic", "kind_of_order_is_decided_in_this_method": true, "net_moment_μB_per_formula_unit": 0.0, "site_moments_μB": {"V": [1.36, -1.36]}, "list_of_orders": [{"order": "the ground state's order (spins opposed in all of the V–V pairs at 2.50 Å and none at 4.34 Å)", "energy_meV_per_magnetic_atom": -83}, {"order": "spins opposed in all of the V–V pairs at 2.50 Å and 2/3 at 4.34 Å", "energy_meV_per_magnetic_atom": -57}, {"order": "parallel spins (0.1 μB on V)", "energy_meV_per_magnetic_atom": 0}]}, "structure": {"cell": {"a": 4.344, "c": 5.065}, "sites": [["V", "2a", 0, 0, 0], ["Rh", "2c", "1/3", "2/3", 0.25], ["Ga", "2d", "1/3", "2/3", 0.75]], "relaxed_in": "r²SCAN", "starting_structure": "a calculated one from the Alexandria database"}, "ground_state": {"method": "r²SCAN", "program": "dft", "energy_above_hull_meV_per_atom": 4}, "notes_on_the_results": {"notes": ["By their coarse meshes of k-points, the list's energies can be several meV off.", "Spins are opposed in all of the V–V pairs at 2.53 Å. The spins form alternating (001) layers, 2.5 Å apart. Only some starts reach its moments, and DFT often gives such a metal moments that the real one lacks, so this one's may not be real.", "This is the lowest state found from eight collinear starts. The list's distances and energies, per V, are from rougher runs with fewer k-points, on the structure relaxed from parallel spins. With the two compared states relaxed and with the full k-points, this state lies 96 meV per V below the state without moments."]}}